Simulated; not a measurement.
{"formula": "IrPdGe2", "space_group": "Pmn2_1", "property": "Bader charges", "method": {"name": "r²SCAN, with Bader's analysis of the density", "program": "our DFT code", "known_error": "In our tests on over 100 crystals, our DFT code's and VASP's mean charges of an element differed by 0.01 e in the median, and by about 0.3 e at most, in perchlorates, where our DFT code's match a calculation with all the electrons."}, "notes": ["A Bader charge is not an oxidation state: in a salt it's usually smaller, and in an alloy it also counts how the atoms share the space.", "Our own script averages the atoms' charges, and gives any maximum of the density on a bond between two like atoms of a non-metal or metalloid to those atoms.", "Electrons between the atoms, as in an electride, count as an atom's unless the density has a maximum there.", "The values leave out spin–orbit coupling."], "structure": {"cell": {"a": 3.639, "b": 5.568, "c": 6.231}, "sites": [["Ir", "2a", 0, 0.2489, 0], ["Pd", "2a", 0, 0.7468, 0.1008], ["Ge", "2a", 0, 0.0538, 0.3796], ["Ge", "2a", 0, 0.5644, 0.7157]], "relaxed_in": "r²SCAN", "starting_structure": "a calculated one from the Open Quantum Materials Database"}, "values": {"mean_charges_e": {"Ir": -0.68, "Pd": -0.33, "Ge": 0.51}, "mean_basin_volumes_Å3": {"Ir": 19.2, "Pd": 16.3, "Ge": 13.8}}, "ground_state": {"method": "r²SCAN", "program": "our DFT code", "energy_above_hull_meV_per_atom": 0, "magnetic_order": "none"}, "run_times": {"this_property": ["Our DFT code, r²SCAN single point with Bader charges (8 atoms, 672 k-points): 54 s on 4 vCPUs (AMD EPYC)."]}}